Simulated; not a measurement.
{"formula": "CaB3O5(OH)", "space_group": "Pna2_1", "property": "large polarons", "method": {"name": "r²SCAN, by Fröhlich's model and Feynman's solution of it, from the band masses, the Born charges and the vibrations at Γ", "program": "dft", "known_error": "In our tests on six simple semiconductors and halides, the electrons' coupling lay within 20% of the value that follows from measurements in five (listed by Devreese, arXiv:cond-mat/0004497) and was half of it in CuCl (whose measured phonon we took from memory), and holes, edges of d or f bands and compounds of Pb, Bi or Po weren't tested."}, "notes": ["Masses are in electron masses, at the polar phonons' energy from each band edge, and α is the Fröhlich coupling. The model leaves out short-range forces, which can trap a carrier whatever its α.", "Here k is in the reciprocal vectors of the cell that is given.", "The remaining notes are on the crystal's structure and ground state.", "The gap in r²SCAN is typically 20 to 30% too narrow, by our tests."], "caution": "Some of these results are doubtful; see the notes after them.", "values": {"electron_frohlich_coupling": 2.66, "electron_polaron_binding_meV": 213, "electron_polaron_mass_m_e": 1.1, "hole_frohlich_coupling": 10.4, "hole_polaron_binding_meV": null, "hole_polaron_mass_m_e": null, "mean_longitudinal_polar_phonon_meV": 77}, "structure": {"cell": {"a": 13.479, "b": 6.949, "c": 4.387}, "sites": [["Ca", "4a", 0.0949, 0.205, 0], ["H", "4a", 0.0462, 0.483, 0.4731], ["B", "4a", 0.0716, 0.7128, 0.0333], ["B", "4a", 0.1439, 0.8444, 0.5529], ["B", "4a", 0.2309, 0.5946, 0.8373], ["O", "4a", 0.0319, 0.3463, 0.4561], ["O", "4a", 0.0699, 0.7551, 0.3569], ["O", "4a", 0.0966, 0.8801, 0.848], ["O", "4a", 0.1429, 0.5497, 0.9753], ["O", "4a", 0.1774, 0.0278, 0.4202], ["O", "4a", 0.2325, 0.7216, 0.5982]], "relaxed_in": "r²SCAN", "starting_structure": "a calculated one from the Materials Project"}, "ground_state": {"method": "r²SCAN", "program": "dft", "energy_above_hull_meV_per_atom": 0, "magnetic_order": "none"}, "notes_on_the_results": {"notes": ["ε∞ is 2.68 and ε₀ is 6.88, and 1/ε∞ − 1/ε₀, as a mean over directions, is 0.227. The longitudinal polar modes that screen most lie between 24 and 177 meV. One mean stands for them only roughly.", "Electrons, at Γ: the conductivity mass is 0.66, and α uses ⟨√m⟩² = 0.66. Summed over the polar modes, α is 2.66, and with a mean phonon of 77 meV the length √(ħ/2mω) is 8.6 Å. The polaron is bound by 213 meV, and its mass is 1.1.", "Holes, at a point near k = (0.44, 0.5, 0.1): the conductivity mass is 7.9, and α uses ⟨√m⟩² = 10. Summed over the polar modes, α is 10.37, and with a mean phonon of 77 meV the length √(ħ/2mω) is 2.2 Å. The polaron is bound by 1110 meV, and its mass is 1200. By direction and band, the masses run from about 6.5 to 22 or more, so one mass stands for them only roughly. The polaron's binding and mass count as no value, since so strongly coupled a carrier may well trap itself and hop, which a large polaron's model doesn't describe."]}, "run_times": {"this_property": ["r²SCAN DFPT Γ-point phonons, permittivity and Born charges with their ground state (44 atoms, 24 k-points, further k-points of its own for the field's response): 93 s on 16 vCPUs (AMD EPYC).", "r²SCAN single point with band energies, 2 runs (44 atoms, 24 k-points): 20 s (bands at 56 k-points) and 66 s (bands at 197 k-points) on 16 vCPUs (AMD EPYC).", "r²SCAN single point with band energies (44 atoms, 24 k-points, bands at 1 k-point): 15 s on 4 vCPUs (AMD EPYC).", "Together these used 49 vCPU-minutes."]}}